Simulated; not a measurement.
{"formula": "YS", "space_group": "Fm-3m", "property": "sound speeds, the Debye temperature, and rough estimates of the thermal conductivity", "method": {"name": "Christoffel's equation for sound, starting from the crystal as relaxed in LDA", "program": "dft", "run_in": "LDA", "by_quantity": ["Debye temperature, longitudinal speed of sound, transverse speed of sound: LDA, from the elastic constants"], "in_general": "The elastic constants, from strained cells in the ground state's own method, give the speeds and the Debye temperature. Cahill's model gives the conductivity of a glass, and Slack's formula a rough one for the crystal, with no scattering calculated and the anharmonicity guessed from Poisson's ratio. In our test on 51 measured crystals, with r²SCAN's elastic constants, Slack's was typically off by a factor of 2.6, either way. The ground state's own program gives the stresses. Our own scripts fit the elastic constants to them, and apply the published formulas."}, "values": {"longitudinal_sound_speed_of_a_polycrystal_in_km/s": 5.95, "shear_sound_speed_of_a_polycrystal_in_km/s": 3.17, "Debye_mean_of_the_sound_speeds_in_km/s": 3.28, "highest_sound_speed_in_any_direction_in_km/s": 7.42, "lowest_sound_speed_in_any_direction_in_km/s": 2.21, "acoustic_impedance_of_a_polycrystal_in_MRayl": 30.1, "Debye_temperature_from_the_elastic_constants_in_K": 361, "least_lattice_thermal_conductivity_at_300_K_by_Cahill's_model_in_W/(m_K)": 0.83, "lattice_thermal_conductivity_at_300_K_by_Slack's_formula_in_W/(m_K)": null}, "structure": {"cell": {"a": 5.417}, "sites": [["Y", "4a", 0, 0, 0], ["S", "4b", 0.5, 0.5, 0.5]], "relaxed_in": "LDA", "starting_structure": "a measured one from the Crystallography Open Database"}, "notes_on_the_results": {"notes": ["Sound, from the elastic constants by the DFT code's LDA: in a polycrystal 5.95 km/s lengthwise and 3.17 in shear, from a bulk modulus of 111 GPa, a shear modulus of 50.7 GPa and a density of 5.05 g/cm³. Its acoustic impedance is 30.1 MRayl.", "The three waves' speeds in km/s are 7.42, 2.21 and 2.21 along a. Over all directions they range from 2.21 to 7.42.", "Debye temperature: 361 K, from a mean speed of 3.28 km/s, which is over the single crystal's directions and weights the slowest waves most.", "Cahill's model gives 0.83 W/(m K) at 300 K for the conductivity that its lattice would have as a glass, which is roughly the least that it could have.", "In LDA it is a metal, whose electrons carry and scatter heat, so Slack's estimate is left out."]}, "run_times": {"this_calculation": ["LDA relaxation in a fixed cell for the elastic constants, 2 runs (2 atoms, 21×21×21 k-mesh, 1 step): 2 to 5 s each on 16 vCPUs."]}}